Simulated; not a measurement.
{"formula": "YAg7Ga5", "space_group": "Imm2", "property": "optical response and colour of a metal", "method": {"name": "r²SCAN", "program": "dft", "known_error": "In our tests on 21 metals, its reflectance near 633 nm missed the measured one by 4 percentage points in the median, but by 19 to 28 in copper, TiN and AuAl₂, and in an earlier test by 38 in VN."}, "notes": ["The spectrum is that of independent particles, without local fields or spin–orbit coupling. The free electrons' damping isn't calculated, but taken as 0.1 eV. The transitions between bands are smeared by 0.1 eV, and their lifetimes, which would smooth peaks and dips, are left out.", "A reflectance is a flat surface's at normal incidence, and the colour is that of its mirror reflection in daylight. They and ε are means over polarisations. The film is free-standing and has that mean ε, and the sunlight is AM1.5G. The sphere is far smaller than the wavelength, and a value for a range is a mean over photon energy.", "r²SCAN puts the filled d bands of Ag too high, so any transitions from them begin too low, in a true metal by some tenths of an eV.", "The lowest plasmon is taken as the first energy at which ε₁ rises through zero with an ε₂ under 2, or under 5 if that zero is sharp. The strongest peak of energy loss can lie far higher. Over 8 eV ε₁ often grazes zero, so the plasmon can be many eV wide, and another zero could have counted. Its energy hasn't been tested against measurement."], "structure": {"cell": {"a": 5.275, "b": 9.381, "c": 9.213}, "sites": [["Y", "2a", 0, 0, 0], ["Ag", "2a", 0, 0, 0.3394], ["Ag", "2a", 0, 0, 0.6464], ["Ag", "2b", 0, 0.5, 0.2805], ["Ag", "4d", 0, 0.289, 0.5016], ["Ag", "4d", 0, 0.349, 0.9949], ["Ga", "2b", 0, 0.5, 0.7126], ["Ga", "8e", 0.2492, 0.2542, 0.2501]], "relaxed_in": "r²SCAN", "starting_structure": "a calculated one from the Alexandria database"}, "values": {"unscreened_plasma_energy_of_free_electrons_eV": 4.38, "least_unscreened_plasma_energy_over_polarisations_eV": 4.18, "polarisation_of_plasmon_and_onset": "along a", "lowest_plasmon_eV": 10.91, "interband_onset_eV": null, "reflectance_percent": {"450 nm": 65, "550 nm": 69, "633 nm": 72, "650 nm": 72}, "permittivity_at_633_nm": {"ε1": -18, "ε2": 24}, "interband_ε2": {"0.5 eV": 97, "0.75 eV": 76, "1 eV": 71, "1.25 eV": 46, "1.5 eV": 38, "2 eV": 22, "3 eV": 11, "5 eV": 4.6}, "plasmonic_quality_−ε1/ε2_at_633_nm": 0.74, "colour_CIELAB": {"L*": 87, "a*": 0, "b*": 4, "C*": 4}, "sunlight_absorbed_by_an_opaque_piece_percent": 29, "daylight_through_a_10_nm_film_percent": 20, "width_of_hyperbolic_range_eV": 0.0, "absorption_of_a_small_sphere_in_water_um2_per_um3": {"400 to 700 nm": 14, "700 to 1350 nm": 3.0}, "mean_interband_ε2_from_800_to_2500_nm": 64}, "ground_state": {"method": "r²SCAN", "program": "dft", "energy_above_hull_meV_per_atom": 66, "magnetic_order": "none"}, "notes_on_the_results": {"notes": ["The free electrons' plasma energy is 4.38 eV (4.7 along a, 4.3 along b and 4.2 along c). The plasmon is given for light polarised along a, where the crystal conducts best. With the transitions between bands, the lowest plasmon lies at 10.91 eV, where that polarisation's ε₁ rises through zero and ε₂, with the free electrons' part, is 1.4.", "For light polarised along a, the ε₂ of the transitions between bands is already over 1 at 0.3 eV, the lowest energy that is looked at, so no onset is given. A clear window, in which it stays under 1 just above the plasmon, is looked for only where the plasmon lies under 5 eV.", "At 633 nm, depending on the polarisation, it reflects 74% along a, 74% along b and 68% along c, a contrast of 6 points.", "The absorption of a small sphere of it in water has no strong, clear peak between 0.5 and 5 eV, but rises to 116 μm² per μm³ by 5 eV. The sphere's plasmon needs ε₁ near −3.5 and a small ε₂."]}, "run_times": {"this_property": ["r²SCAN single point with independent-particle optics (13 atoms, 256 k-points, 128-point k-mesh for the optics, 180 bands, k·p interpolation between the k-points): 4.8 min on 4 vCPUs (Intel Xeon)."]}}